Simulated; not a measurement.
{"formula": "Sb3TeSe6", "space_group": "P2_1/m", "property": "plasma frequency and Fermi velocity", "method": {"name": "r²SCAN+rVV10", "program": "The DFT code and BoltzTraP2 26.3.1", "known_error": "In our tests on 28 metals, its plasma frequencies missed the measured ones by 13% in the median and were mostly too high, most of all in the magnets Fe and FeSn, at 1.7 and 2.6 times the measured."}, "notes": ["BoltzTraP2 interpolated the bands from 270 irreducible k-points. The sums over the Fermi surface are at 300 K, without spin–orbit coupling. The plasma frequency is Drude's, unscreened. All electrons are taken to have one mean free path λ, which isn't calculated. Correlations that make electrons heavier are left out."], "caution": "Some of these results are doubtful; see the notes after them.", "structure": {"cell": {"a": 11.933, "b": 4.264, "c": 12.201, "beta": 108.36}, "sites": [["Sb", "2e", 0.0663, 0.25, 0.3446], ["Sb", "2e", 0.4232, 0.25, 0.8642], ["Sb", "2e", 0.6445, 0.25, 0.5611], ["Te", "2e", 0.8483, 0.25, 0.0389], ["Se", "2e", 0.0276, 0.25, 0.8758], ["Se", "2e", 0.2492, 0.25, 0.2729], ["Se", "2e", 0.403, 0.25, 0.0721], ["Se", "2e", 0.4296, 0.25, 0.6033], ["Se", "2e", 0.753, 0.25, 0.2009], ["Se", "2e", 0.8698, 0.25, 0.51]], "relaxed_in": "r²SCAN+rVV10", "starting_structure": "a calculated one from the Alexandria database"}, "values": {"plasma_frequency_eV": 1.77, "rms_fermi_velocity_1e5_m_per_s": 6.27, "resistivity_times_mean_free_path_1e-16_ohm_m2": 113, "lowest_plasma_frequency_eV": 0.26, "highest_plasma_frequency_eV": 3.02, "resistivity_times_mean_free_path_along_best_axis_1e-16_ohm_m2": 40.8, "resistivity_times_mean_free_path_along_worst_axis_1e-16_ohm_m2": null}, "ground_state": {"method": "r²SCAN+rVV10", "program": "dft", "energy_above_hull_meV_per_atom": 80, "magnetic_order": "none"}, "notes_on_the_results": {"notes": ["The plasma frequency is 3.02 eV along b, 0.50 at 2° from the normal to the bc plane and 0.26 at 2° from c, with a root mean square of 1.77. On their own k-mesh, these sums have 0.090 states per eV and atom at the Fermi level.", "The resistivity times λ is 40.8 × 10⁻¹⁶ Ω m² along b, 702 at 5° from the normal to the bc plane and 2000 at 5° from c, with a harmonic mean of 113. A product of over 999 isn't given as a value, since it is only rough, and the k-mesh's noise can make it far too low.", "Its free electrons move almost only along one direction. Such a metal often opens a gap by a Peierls distortion, which needs a larger cell or less symmetry than the relaxation allows.", "The remaining notes are on the crystal's structure and ground state.", "Spin–orbit coupling takes the ground state's density of states at the Fermi level from 0.09 to 0.11 per eV per atom."]}, "run_times": {"this_property": ["r²SCAN+rVV10 single point with band energies, 5 runs (20 atoms, 84 k-points): from 29 s (bands at 44 k-points) to 78 s (bands at 320 k-points) on 16 vCPUs (AMD EPYC), summing to 4.8 min.", "BoltzTraP2, band interpolation and Boltzmann transport, 3 runs (20 atoms, 5 bands): from 2 s (270 irreducible k-points) to 4 s (44 irreducible k-points) on 4 vCPUs (Intel Xeon), summing to 9 s.", "Together these used 77 vCPU-minutes."]}}